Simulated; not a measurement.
{"formula": "ScRu", "space_group": "Imma", "property": "plasma frequency and Fermi velocity", "method": {"name": "r²SCAN", "program": "The DFT code and BoltzTraP2 26.3.1", "known_error": "In our tests on 28 metals, its plasma frequencies missed the measured ones by 13% in the median and were mostly too high, most of all in the magnets Fe and FeSn, at 1.7 and 2.6 times the measured."}, "notes": ["BoltzTraP2 interpolated the bands from 454 irreducible k-points. The sums over the Fermi surface are at 300 K, without spin–orbit coupling. The plasma frequency is Drude's, unscreened. All electrons are taken to have one mean free path λ, which isn't calculated. Correlations that make electrons heavier are left out."], "values": {"plasma_frequency_eV": 3.85, "rms_fermi_velocity_1e5_m_per_s": 4.27, "resistivity_times_mean_free_path_1e-16_ohm_m2": 15.2, "lowest_plasma_frequency_eV": 3.57, "highest_plasma_frequency_eV": 4.13, "resistivity_times_mean_free_path_along_best_axis_1e-16_ohm_m2": 14.8, "resistivity_times_mean_free_path_along_worst_axis_1e-16_ohm_m2": 15.7}, "structure": {"cell": {"a": 3.183, "b": 4.356, "c": 9.577}, "sites": [["Sc", "4e", 0, 0.25, 0.1133], ["Ru", "4e", 0, 0.25, 0.6356]], "relaxed_in": "r²SCAN", "starting_structure": "a calculated one from the Alexandria database"}, "ground_state": {"method": "r²SCAN", "program": "dft", "energy_above_hull_meV_per_atom": 97, "magnetic_order": "none"}, "notes_on_the_results": {"notes": ["The plasma frequency is 4.13 eV along a, 3.84 along c and 3.57 along b, with a root mean square of 3.85. On their own k-mesh, these sums have 0.52 states per eV and atom at the Fermi level.", "The resistivity times λ is 14.8 × 10⁻¹⁶ Ω m² along c, 15.2 along a and 15.7 along b, with a harmonic mean of 15.2.", "The remaining notes are on the crystal's structure and ground state.", "The crystal lies 97 meV per atom above another structure of this formula, a measured one (COD 1523180) in space group Pm-3m."]}, "run_times": {"this_property": ["r²SCAN single point with band energies, 3 runs (4 atoms, 648 k-points): from 15 s (bands at 192 k-points) to 19 s (bands at 454 k-points) on 4 vCPUs (Intel Xeon), summing to 52 s.", "BoltzTraP2, band interpolation and Boltzmann transport, 2 runs (4 atoms, 3 bands): 5 s (192 irreducible k-points) and 8 s (454 irreducible k-points) on 4 vCPUs (AMD EPYC).", "Together these used 4.3 vCPU-minutes."]}}